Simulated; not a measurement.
{"formula": "Sc3ZrAu4", "space_group": "R-3m", "property": "electric field gradients and quadrupole couplings", "method": {"name": "r²SCAN", "program": "dft", "known_error": "These runs use's own PAW data, which differ from the ground state's."}, "notes": ["The gradients are for atoms at rest. Vzz is the tensor's principal value of largest size. A coupling is the size of eQVzz/h, for the isotope's tabulated quadrupole moment Q (Stone, IAEA, INDC(NDS)-0833, 2021). A site's number counts its element's sites in the structure's order.", "Spin–orbit coupling is left out, which can move the gradients at and beside Au. In our tests it moved some heavy elements' by next to nothing, and Bi's in Bi₂Se₃ by over half."], "caution": "Some of these results are doubtful; see the notes after them.", "values": {"sites": {"Sc1": {"Vzz_1e21_V_per_m2": 0.26, "asymmetry": 0.0, "isotope": "45Sc", "quadrupole_coupling_size_MHz": 1.41, "highest_NQR_line_MHz": 0.301}, "Sc2": {"Vzz_1e21_V_per_m2": 0.12, "asymmetry": 0.0, "isotope": "45Sc", "quadrupole_coupling_size_MHz": 0.624, "highest_NQR_line_MHz": 0.134}, "Zr": {"Vzz_1e21_V_per_m2": -1.2, "asymmetry": 0.0, "isotope": "91Zr", "quadrupole_coupling_size_MHz": 5.11, "highest_NQR_line_MHz": 1.53}, "Au1": {"Vzz_1e21_V_per_m2": 1.49, "asymmetry": 0.0, "Vzz_axis": "along c (towards a neighbouring Sc)", "isotope": "197Au", "quadrupole_coupling_size_MHz": 19.7, "highest_NQR_line_MHz": 9.85}, "Au2": {"Vzz_1e21_V_per_m2": -2.79, "asymmetry": 0.0, "Vzz_axis": "along c (along its bonds to Sc and Zr)", "isotope": "197Au", "quadrupole_coupling_size_MHz": 36.9, "highest_NQR_line_MHz": 18.5}}}, "structure": {"cell": {"a": 4.789, "c": 23.61}, "sites": [["Sc", "3a", 0, 0, 0], ["Sc", "6c", 0, 0, 0.2512], ["Zr", "3b", 0, 0, 0.5], ["Au", "6c", 0, 0, 0.1238], ["Au", "6c", 0, 0, 0.3746]], "relaxed_in": "r²SCAN", "starting_structure": "a calculated one from the Alexandria database"}, "ground_state": {"method": "r²SCAN", "program": "dft", "energy_above_hull_meV_per_atom": 41, "magnetic_order": "none"}, "notes_on_the_results": {"notes": ["By Löwdin's projections in the DFT code, Au1's d orbitals hold 9.57 electrons, and dxy + dx²−y² − (dxz + dyz)/2 − dz² is −0.01, with z along the axis of Vzz; Au2's d orbitals hold 9.59 electrons, and dxy + dx²−y² − (dxz + dyz)/2 − dz² is +0.01, with z along the axis of Vzz. These counts move charge from anions to cations, so they compare only between sites with like neighbours, and to about 0.03 electron. A positive imbalance makes Vzz more positive, but uneven p orbitals, which aren't counted, often outweigh it.", "The gradient at Au1 and Au2 is less sure than the known error says. Those of linear gold(I) were 11 to 38% too small, and those of square-planar gold(III) up to 1.9 mm/s off, most of all where the measured one is near zero.", "At Sc1, Sc2 and Zr, a coarser mesh of k-points may change the gradient by up to a quarter, or by 0.04 × 10²¹ V/m² where it is small.", "The remaining notes are on the crystal's structure and ground state.", "Another structure of this formula, one from our own calculations in space group Cm, lies 41 meV per atom below the crystal."]}, "run_times": {"this_property": ["r²SCAN single point with electric field gradients (8 atoms, 2,916 k-points): 93 s on 4 vCPUs (Intel Xeon).", "r²SCAN single point with electric field gradients on a coarser k-mesh as a check (8 atoms, 1,323 k-points): 80 s on 4 vCPUs (Intel Xeon).", "r²SCAN single point (8 atoms, 784 k-points): 26 s on 4 vCPUs (AMD EPYC).", "Together these used 13 vCPU-minutes."]}}